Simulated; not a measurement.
{"formula": "VW", "space_group": "Imma", "property": "electric field gradients and quadrupole couplings", "method": {"name": "r²SCAN", "program": "dft", "known_error": "In our tests on 74 crystals, 83 quadrupole couplings of various elements lay typically 10% from the measured ones, and within 25% four times in five, though small ones can be far off."}, "notes": ["The gradients are for atoms at rest. Vzz is the tensor's principal value of largest size. A coupling is the size of eQVzz/h, for the isotope's tabulated quadrupole moment Q (Stone, IAEA, INDC(NDS)-0833, 2021).", "Spin–orbit coupling is left out, which can move the gradients at and beside W. In our tests it moved some heavy elements' by next to nothing, and Bi's in Bi₂Se₃ by over half.", "We haven't compared a gradient at W with measurement, so the known error doesn't cover it."], "caution": "Some of these results are doubtful; see the notes after them.", "structure": {"cell": {"a": 3.077, "b": 4.302, "c": 8.763}, "sites": [["V", "4e", 0, 0.25, 0.1244], ["W", "4e", 0, 0.25, 0.6247]], "relaxed_in": "r²SCAN", "starting_structure": "a calculated one from the Open Quantum Materials Database"}, "values": {"sites": {"V": {"Vzz_1e21_V_per_m2": -1.0, "asymmetry": 0.5, "Vzz_axis": "along b", "isotope": "51V", "quadrupole_coupling_size_MHz": 1.26, "highest_NQR_line_MHz": 0.263}, "W": {"Vzz_1e21_V_per_m2": 5.04, "asymmetry": 0.73}}}, "ground_state": {"method": "r²SCAN", "program": "dft", "energy_above_hull_meV_per_atom": 0, "magnetic_order": "none"}, "notes_on_the_results": {"notes": ["By Löwdin's projections, V's d orbitals hold 3.96 electrons, and dxy + dx²−y² − (dxz + dyz)/2 − dz² is −0.06, with z along the axis of Vzz. These counts move charge from anions to cations, so they compare only between sites with like neighbours, and to about 0.03 electron. A positive imbalance makes Vzz more positive, but uneven p orbitals, which aren't counted, often outweigh it.", "At W, a coarser mesh of k-points may change the gradient by up to a quarter, or by 0.04 × 10²¹ V/m² where it is small."]}, "run_times": {"this_property": ["r²SCAN single point with electric field gradients, 2 runs (4 atoms): 16 s (7,680 k-points) and 21 s (17,496 k-points) on 16 vCPUs.", "r²SCAN single point (4 atoms, 3,888 k-points): 37 s on 4 vCPUs (Intel Xeon).", "Together these used 12 vCPU-minutes."]}}